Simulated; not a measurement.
{"formula": "Sr3SnAs4", "space_group": "Pnma", "property": "point defect", "of": {"defect": "Se on As's site", "site": ["As", "4c", 0.1849, 0.25, 0.7879]}, "method": {"name": "HSE06 supercell at one k-point, with the atoms held where r²SCAN+rVV10 left them after a search in PBEsol, and corrected for its size", "program": "VASP 6.6.1, with our DFT code for the band gap and the permittivities, and pydefect 0.10.1 for the correction"}, "notes": ["Charges from +1 to −1 were calculated, in a supercell of 64 atoms whose images lie 13.1 Å apart. There, at one mean-value k-point, away from Γ, VASP relaxed 13 defect structures with PBEsol, and then, with r²SCAN+rVV10, the best at each charge that the defect held. A relaxation stops, often at its first step in the second functional, once it is predicted to gain under 4 meV more in the first or 8 meV in the second, and that gain is counted. One that runs out of steps may have up to 50 meV left. The size correction (after Kumagai and Oba) uses a static permittivity of 19 to 29 by axis. Of three sites it is on the one that is lowest at a charge of +1, by 0.11 and 0.91 eV in PBEsol. Its other charges were started only there, and on another site its levels may differ.", "Only the nearest neighbours are listed, so longer bonds may be left out.", "A shallow level's depth isn't the hybrid's own, since the model takes its mass and permittivity from the study in r²SCAN."], "caution": "Some of these results are doubtful; see the notes after them.", "structure": {"cell": {"a": 8.546, "b": 10.811, "c": 9.982}, "sites": [["Sr", "4c", 0.156, 0.25, 0.0903], ["Sr", "8d", 0.0514, 0.5536, 0.3102], ["Sn", "4c", 0.265, 0.25, 0.5425], ["As", "4c", 0.0205, 0.25, 0.3897], ["As", "4c", 0.1849, 0.25, 0.7879], ["As", "8d", 0.1304, 0.5327, 0.9603]], "relaxed_in": "r²SCAN+rVV10", "starting_structure": "a calculated one from the Alexandria database"}, "values": {"host_band_gap_eV": 1.15, "stable_charges": [1, 0], "further_charges_may_be_stable": true, "transition_levels": [{"charges": "+1/0", "above_valence_band_eV": 1.14, "below_conduction_band_eV": 0.01, "kind": "shallow donor"}]}, "ground_state": {"method": "r²SCAN+rVV10", "program": "our DFT code", "energy_above_hull_meV_per_atom": 83, "magnetic_order": "none"}, "notes_on_the_results": {"notes": ["VASP then ran HSE06 on two of the defect's structures and on the perfect cell, with the atoms held. Those are the states that were stable in r²SCAN or might become so, and the hybrid hasn't tested any other charge. The valence-band top is the perfect cell's highest level, moved by r²SCAN's step from its k-point to the true top, and the gap of 1.1 eV is HSE06's by our DFT code. These values leave out spin–orbit coupling, which hardly changes the ground state's gap.", "As the Fermi level rises through the gap, the defect's charge goes from +1 to 0. (+1/0) is shallow: no deeper state of its electron was found, and a hydrogen-like model with a calculated band mass of 0.4 free-electron masses binds it by roughly 0.011 eV. No negative state was found to be stable in the gap (but no starting structure put a second electron into the first one's distortion).", "Counting from the valence-band top, the study from r²SCAN+rVV10's energies, in the same gap, has (+1/0) at 1.08 eV. That study's energy at a charge of 0 isn't plain r²SCAN's, whose self-interaction tends to spread a carrier. The trapped electron's energy is taken from its orbital, as calculated in the same structure without that carrier. Not all of that study's levels are settled.", "At a charge of +1, it has 1 Sn at 2.66 Å and 5 Sr at 3.08 to 3.14 Å, where As had 1 Sn at 2.54 Å and 5 Sr at 3.03 to 3.10 Å.", "At a charge of −1 the extra electrons spread widely from each of the search's usual starting structures that settled in PBEsol, whose conduction band lies too low. So four distorted starting structures were relaxed again at a k-point where that band lies 0.17 eV higher. The lowest structure that kept those electrons localised wasn't the best at that charge back at the usual k-point. A DX centre isn't ruled out.", "The remaining notes are on the crystal's structure and ground state.", "At its size, the gap in r²SCAN+rVV10 is typically 20 to 40% too narrow, by our tests, and can be under half the real one."], "on_the_method": {"known_error": "Twenty donors' levels were 0.13 eV from measured ones on average, but the eight deeper than 0.1 eV were 0.3 off and the worst 1.2."}}, "run_times": {"this_property": ["Our DFT code, r²SCAN single point, 2 runs (32 atoms): 9 s (54 k-points) and 12 s (3×3×3 k-mesh) on 16 vCPUs (AMD EPYC).", "Our DFT code, r²SCAN single point with band energies, 4 runs (32 atoms, 36 k-points): from 17 s (bands at 4 k-points) to 43 s (bands at 22 k-points) on 16 vCPUs, summing to 2.0 min.", "Our DFT code, HSE06 single point with band energies (32 atoms, 8 k-points, bands at 5 k-points): 3.9 min on 32 vCPUs (AMD EPYC).", "Our DFT code, r²SCAN DFPT Γ-point phonons, permittivity and Born charges with their ground state (32 atoms, 36 k-points, 288-point k-mesh for the density and further k-points of its own for the field's response): 19 min on 32 vCPUs (Intel Xeon).", "pydefect, finite-size charge corrections, 20 runs: 1 to 4 s each on 4 vCPUs, summing to 53 s.", "Its runs, timed or not, include those on the perfect crystal, and the semilocal search for the defect's structures."]}}